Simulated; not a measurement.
{"formula": "Zr3Ta", "space_group": "Cmcm", "property": "orbital make-up of the electronic states", "method": {"name": "r²SCAN, with Löwdin's projections of the states", "program": "our DFT code", "known_error": "In our tests on 61 crystals, our DFT code and VASP agreed within 0.05 eV on a centre and 1 point on a share nine times in ten, but another choice of orbitals often changes a share by 10 to 60% of itself, and typically moves a centre by 0.1 eV, or by 0.3 for an early metal's d and 0.7 for a metal's p."}, "notes": ["Our DFT code projects the states on free atoms' orbitals, made orthogonal by Löwdin's method, and our own script averages over energy, so counts and shares are approximate.", "A shell's centre is the mean energy of the middle 80% of its filled states, over all its element's atoms, and its marks are the means around their 10% and 90% points. Its count includes its share of the bonds, so a formally empty shell has one too.", "Energies are from the Fermi level, and states are counted down to −17 eV. A shell may have gaps between its marks, so its centre is a mean and needn't be a level. Weight in a distant band can pull a mark far out, and the centre too.", "Densities of states are of both spins, and are converged to about 5%, except beside narrow peaks and in dips. Those at the Fermi level are averaged over about 0.1 eV, so beside a steep edge they take in its tail.", "The rest of the states lies in shells that aren't named, such as most elements' outer s, or in no orbital, as between the atoms. Most metals' empty p shells aren't projected on, so their neighbours' counts and shares take in part of that weight.", "These states are calculated without spin–orbit coupling, which would split Ta 5d."], "structure": {"cell": {"a": 7.288, "b": 10.162, "c": 4.723}, "sites": [["Zr", "4c", 0, 0.155, 0.25], ["Zr", "8g", 0.2403, 0.3932, 0.25], ["Ta", "4c", 0, 0.6519, 0.25]], "relaxed_in": "r²SCAN", "starting_structure": "a calculated one from the Alexandria database"}, "values": {"filled_shells": {"Zr 4d": {"electrons_per_atom": 3.1, "centre_eV": -1.48, "lower_mark_eV": -3.0, "upper_mark_eV": -0.3}, "Ta 5d": {"electrons_per_atom": 4.0, "centre_eV": -1.4, "lower_mark_eV": -2.7, "upper_mark_eV": -0.4}}, "states_at_the_fermi_level_per_eV_per_atom": 0.83, "mean_states_per_eV_per_atom_in_ranges_from_the_fermi_level": {"−1.5 to 0 eV": 1.35, "−0.3 to 0 eV": 1.01, "0 to 0.3 eV": 0.88, "0 to 1.5 eV": 1.06}, "shares_at_the_fermi_level_percent": {"Zr 4d": 63, "Ta 5d": 23, "the rest": 14}, "states_at_the_fermi_level_per_eV_per_atom_of_its_element": {"Zr 4d": 0.7, "Ta 5d": 0.75}}, "ground_state": {"method": "r²SCAN", "program": "our DFT code", "energy_above_hull_meV_per_atom": 126, "magnetic_order": "none"}, "notes_on_the_results": {"notes": ["Within 1.5 eV of the Fermi level the density of states, per eV and atom and averaged over about 0.1 eV, is highest (1.89) at −0.95 eV. It stays above half of that from −1.38 to −0.12 eV. Within 1.5 eV of the Fermi level it is lowest (0.53) at the upper end of that range."]}, "run_times": {"this_property": ["Our DFT code, r²SCAN single point with density of states (8 atoms, 288 k-points, 1,694-point k-mesh for the density of states): 33 s on 16 vCPUs (Intel Xeon)."]}}